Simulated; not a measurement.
{"molecule": "SbHCl", "what": "The cross section and rate for the ionisation of chlorohydridoantimony by electrons, with its polarisability, in the gas", "formula": "HClSb", "about": "Each species is calculated as one molecule in vacuum, in its lowest form found. Molecules are chosen to fill series, and some have never been made.", "series": ["The ions of MHCl, in the gas", "The ions of SbClX, in the gas", "The ions of SbHX, in the gas", "The ions of SbHₙCl, in the gas", "The ions of SbH₂₋ₙClₙ, in the gas", "The ions of SbHClₙ, in the gas"], "method": {"structure": "The lowest form found of the neutral, a doublet, from starts that the learned potential OrbMol-v2 proposed. It was relaxed in ωB97X-D3(BJ), in PySCF.", "cross_section": "The binary-encounter-Bethe (BEB) model of Kim and Rudd (Phys. Rev. A 50, 3954), a formula with no fitted constant, on the binding and kinetic energies of Hartree–Fock orbitals from PySCF 2.15.1. Those are in def2-TZVP. The level with the largest share (93%) of the orbital that ωB97X-D3(BJ)'s ion lacks is moved to ωB97M-V's vertical ionisation energy, as is any that lies above that, and the others keep Hartree–Fock's energies, which are often too deep. The rates depend strongly on those levels, so they're rougher than the peak. It's the total over all the ions that a collision gives, but leaves out excitation followed by autoionisation. Orbitals of like energies are listed together. Atoms beyond Ne have that basis uncontracted, and SBKJC core potentials, after Huo and Kim (Chem. Phys. Lett. 319, 576). Ionisation from those cores is left out.", "on_G₀W₀'s_levels": "The same sum, on ωB97X-D3(BJ)'s orbitals in that basis, with their binding energies from PySCF's G₀W₀ (density-fitted, by analytic continuation), and with no level moved. Each estimates a band of the photoelectron spectrum, without spin–orbit coupling, though beyond about 20 eV a real band often breaks up into satellites. Levels that DFT puts deeper than 40 eV only keep DFT's energies, and are marked so. A level's make-up is Löwdin's, in the free atoms' orbitals. Each spin has levels of its own, which only roughly stand for the ion's multiplets.", "dipole_and_polarisability": "ωB97M-V without its VV10 term, in PySCF, with all electrons in x2c-TZVPPall and diffuse functions. The polarisability is the electronic part alone, from the dipole in small static fields."}, "checks_against_measurements": ["On 13 measured peak cross sections of main-group molecules (etchants, CO2 and halides of Si, Ga, Ge and Sn), BEB on Hartree–Fock's levels is off by a mean of 1.54 Å² (20.6%), and it misses the limits that were set beforehand (20% in values, 50% in their differences, and 85% of those with the right sign). Its mean signed error is -9.8%, and its largest is 3.71 Å². Its differences between related molecules are 38% off, and 10 of the 11 that are clearly not zero have the right sign. On those 13, BEB on G₀W₀'s levels is off by 22.7%, and misses the limits too. On 7 more (alcohols, oxides of nitrogen and C2H2), which are too few to judge, the two are off by 12.5% and 20.6%, or 16.1% and 19.5% with a rough value for SiMe4.", "The rates, and the cross sections away from the peak, aren't checked.", "On 240 measured photoelectron bands up to 20 eV, of 50 small closed-shell molecules with no metal (matched in order), G₀W₀ is off by a mean of 0.24 eV (1.6%) and at most 1.0 eV, which passes the limit of 3% that was set beforehand. On 58 measured first bands of closed shells, many with heavy atoms, G₀W₀ is off by a mean of 0.15 eV (1.3%) and at most 0.5 eV, which passes the limit of 3% that was set beforehand. Radicals' aren't checked.", "On 16 measured polarisabilities (of hydrides, halides, three metallocenes and OsO4), ωB97M-V is off by a mean of 0.31 Å³ (3.6%), which passes the limit of 6% that was set beforehand, as do its trends. It had no case like this one, so this counts as unchecked."], "vertical_ionisation_energy_eV": {"ωB97M-V": 8.53, "PBE0-D3(BJ)": 8.56, "r²SCAN-D4": 8.61, "B2GP-PLYP-D3(BJ)": 8.47, "CCSD(T)": 8.45}, "Hartree–Fock_orbitals_[binding_eV,kinetic_eV,electrons]": [[9.0, 12.7, 1, "moved to the ionisation energy"], [10.5, 15.0, 1], [10.9, 16.3, 1], [12.5, 21.3, 2], [12.8, 20.4, 1], [13.1, 20.5, 1], [13.7, 17.8, 2], [18.8, 10.6, 1], [20.3, 9.8, 1], [29.2, 13.8, 2]], "BEB_cross_section_Å²": {"10 eV": 0.232, "12 eV": 0.738, "15 eV": 2.07, "20 eV": 4.2, "30 eV": 6.73, "50 eV": 8.27, "70 eV": 8.25, "100 eV": 7.62, "200 eV": 5.6, "500 eV": 3.09, "1000 eV": 1.83}, "its_peak": {"eV": 58, "Å²": 8.34}, "BEB_rate_coefficient_for_Maxwellian_electrons_m³_per_s": {"kT = 2 eV": {"value": 4e-16, "with_the_methods'_highest_and_lowest_ionisation_energies": [3.9e-16, 4.2e-16]}, "kT = 3 eV": {"value": 2.8e-15, "with_the_methods'_highest_and_lowest_ionisation_energies": [2.7e-15, 2.8e-15]}, "kT = 5 eV": {"value": 1.6e-14, "with_the_methods'_highest_and_lowest_ionisation_energies": [1.6e-14, 1.6e-14]}, "kT = 10 eV": {"value": 7.1e-14, "with_the_methods'_highest_and_lowest_ionisation_energies": [7e-14, 7.1e-14]}}, "on_G₀W₀'s_levels": {"G₀W₀_levels_[binding_eV,kinetic_eV,electrons,make-up]": [[8.6, 13.0, 1, "85% Sb 5p"], [10.4, 16.8, 1, "34% Cl 3p, 32% Sb 5p"], [10.7, 17.8, 1, "40% Cl 3p, 28% Sb 5p"], [11.8, 21.4, 1, "93% Cl 3p"], [12.2, 19.9, 3, "78% Cl 3p"], [13.2, 17.8, 2, "52% Cl 3p, 24% Sb 5p"], [17.7, 10.4, 1, "60% Sb 5s"], [18.5, 10.1, 1, "65% Sb 5s"], [24.9, 13.7, 2, "86% Cl 3s"]], "BEB_cross_section_Å²": {"10 eV": 0.212, "12 eV": 0.739, "15 eV": 2.31, "20 eV": 4.59, "30 eV": 7.3, "50 eV": 8.88, "70 eV": 8.82, "100 eV": 8.11, "200 eV": 5.94, "500 eV": 3.27, "1000 eV": 1.93}, "its_peak": {"eV": 58, "Å²": 8.94}, "BEB_rate_coefficient_for_Maxwellian_electrons_m³_per_s": {"kT = 2 eV": 4.2e-16, "kT = 3 eV": 3e-15, "kT = 5 eV": 1.7e-14, "kT = 10 eV": 7.6e-14}, "agreement": "Its first level, at 8.61 eV, is 1% above ωB97M-V's vertical ionisation energy without its spin–orbit shift. Its peak is 7% above that on Hartree–Fock's levels, and its rate at kT = 3 eV is 8% above theirs."}, "in_ωB97M-V": {"dipole_moment_D": 2.22, "mean_polarisability_Å³": 8.55}, "atoms_in_ωB97X-D3(BJ)_Å": "Sb 0.000 0.000 0.000; H 0.751 -1.395 0.634; Cl -2.105 -0.589 0.823", "run_times": ["ωB97X-D3(BJ) relaxations of a neutral species, with its vibrations, and its single points in four functionals and with spin–orbit coupling, and its ions at that structure, its Hartree–Fock orbitals and its dipole in small fields, in PySCF (3 atoms): 134 s on 4 vCPUs (AMD EPYC).", "ωB97X-D3(BJ) single points of a neutral and its cation, with the neutral's Hartree–Fock orbitals and G0W0 levels, in PySCF (3 atoms): 28 s on 4 vCPUs (AMD EPYC)."]}